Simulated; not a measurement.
{"formula": "Sr4Ni", "space_group": "Pm-3m", "property": "relaxed structure and formation energy", "method": {"name": "r²SCAN", "program": "dft", "known_error": "On alloys and other crystals with few anions or none in our tests, it missed measured formation enthalpies by 0.05 eV per atom and volumes by 1.5% on average. Its competing phases and elements may have used any of our builds. Put on one zero, their energies agreed within 0.13 meV per atom in nine of ten, but about one magnetic run in fifty ended in another state."}, "notes": ["A learned potential took the relaxation's first steps, and DFT finished it. No distortion of lower symmetry was looked for, except any that an order of spins or orbitals brings, so the crystal may be unstable against one.", "The hull is built from a list of measured and predicted phases of these elements, in the same method. Most of those were relaxed by a learned potential and then loosely by DFT, which in a few left the potential's cell as it was.", "In our tests the cohesive energies of 22 transition metals missed by 0.4 eV per atom on average, and a compound carries its elements' errors in proportion.", "The states at the Fermi level are averaged over about 0.1 eV.", "A label such as Sr1 counts that element's sites, in the structure's order."], "values": {"formation_energy_eV_per_atom": 0.045, "energy_above_hull_meV_per_atom": 62, "cohesive_energy_eV_per_atom": 2.32, "band_gap_eV": 0.0, "states_at_fermi_level_per_eV_per_atom": 0.69, "unenhanced_sommerfeld_coefficient_mJ_per_K2_per_mol_of_atoms": 1.62, "density_g_per_cm3": 3.12, "volume_Å3_per_atom": 43.54, "magnetic_order": "none", "list_of_orders": [{"order": "parallel spins", "energy_meV_per_magnetic_atom": -14.9}, {"order": "no moments", "energy_meV_per_magnetic_atom": 0}], "dimensions_of_bonding": 3, "is_polar": false, "nearest_neighbours_Å": {"Sr–Ni": 3.01, "Sr–Sr": 4.25}, "neighbours": {"Sr1": "12 Sr at 4.25 Å [cuboctahedron]", "Sr2": "2 Ni at 3.01 Å (180° apart) and 12 Sr at 4.25 Å", "Ni": "6 Sr at 3.01 Å [octahedron]"}, "lowest_mixture_of_other_formulas": [{"formula": "Sr", "share_of_atoms": 0.667}, {"formula": "Sr2Ni3", "space_group": "P-3m1", "share_of_atoms": 0.333, "formation_energy_eV_per_atom": -0.048, "structure_is_from": "OQMD"}], "energy_above_that_mixture_meV_per_atom": 62}, "structure": {"cell": {"a": 6.016}, "sites": [["Sr", "1a", 0, 0, 0], ["Sr", "3c", 0, 0.5, 0.5], ["Ni", "1b", 0.5, 0.5, 0.5]], "relaxed_in": "r²SCAN", "before_relaxation": {"source": "a calculated one from the Alexandria database", "space_group": "Pm-3m", "cell": {"a": 6.003}, "sites": [["Sr", "1a", 0, 0, 0], ["Sr", "3c", 0, 0.5, 0.5], ["Ni", "1b", 0.5, 0.5, 0.5]]}}, "notes_on_the_results": {"notes": ["The formation energy is relative to fcc Sr (ferromagnetic in r²SCAN, unlike the real metal; the moments lower that metal by about 8 meV per Sr atom) and ferromagnetic fcc Ni.", "Another structure of this formula, one from Alexandria in space group Cmce, lies 18 meV per atom below the crystal. That structure has a formation energy of 0.027 eV per atom and 44.7 Å³ per atom, and is listed with 10 atoms in its primitive cell. On its own mesh of k-points, that structure's gap is zero in r²SCAN.", "This is the lowest state found from five collinear starts. The list's distances and energies, per Ni, are from rougher runs with fewer k-points, on the structure relaxed from parallel spins. With the two compared states relaxed and with the full k-points, the lowest of them loses its moments."]}, "run_times": {"relaxation_and_ground_state": ["The learned potential PET-OMat, first guess at the structure, which DFT may not use (5 atoms): 7 s on 4 vCPUs (Intel Xeon).", "r²SCAN single point, 7 runs: from 5 s (5 atoms, 128 k-points, light settings) to 15 s (10 atoms, 64 k-points, spin-polarised, light settings) on 4 vCPUs, summing to 61 s.", "r²SCAN relaxation, 3 runs (5 atoms): from 10 s (500 k-points, 3 steps) to 22 s (256 k-points, spin-polarised, 4 steps) on 4 vCPUs, summing to 49 s.", "r²SCAN relaxation, 2 runs (5 atoms, 500 k-points, spin-polarised, 3 steps): 11 to 13 s each on 16 vCPUs (AMD EPYC).", "r²SCAN single point with band energies (5 atoms, 256 k-points, bands at 72 k-points): 8 s on 4 vCPUs (Intel Xeon).", "Together these used 15 vCPU-minutes."]}}